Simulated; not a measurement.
{"formula": "KZn4P3", "space_group": "R-3m", "property": "point defect", "of": {"defect": "interstitial K"}, "method": {"name": "r²SCAN supercell at one k-point, searched from several starting structures in PBEsol, corrected for its size, and set against HSE06's band edges", "program": "VASP 6.6.1, with our DFT code for the band edges and the permittivity, and pydefect 0.10.1 for the correction"}, "notes": ["Charges from +1 to −1 were calculated, in a supercell of 56 atoms whose images lie 10.6 Å apart. There, at one mean-value k-point, away from Γ, VASP relaxed eight defect structures with PBEsol, and then, with r²SCAN, the best at each charge that the defect held. A relaxation stops, often at its first step in the second functional, once it is predicted to gain under 4 meV more in the first or 8 meV in the second, and that gain is counted. One that runs out of steps may have up to 50 meV left. The size correction (after Kumagai and Oba) uses a static permittivity of 18 to 29 by axis."], "caution": "Some of these results are doubtful; see the notes after them.", "values": {"host_band_gap_eV": 1.2, "stable_charges": [1, 0], "further_charges_may_be_stable": true, "transition_levels": [{"charges": "+1/0", "above_valence_band_eV": 1.05, "below_conduction_band_eV": 0.15, "kind": "probably a shallow donor"}], "formation_energy_with_fermi_level_at_valence_band_top_eV": {"+1": 2.55, "0": 3.6}, "formation_energy_with_fermi_level_in_mid_gap_eV": 3.15, "growth_for_these_energies": {"favours_the_defect": "most", "chemical_potentials_from_elements_at_0_K_eV": {"K": -1.04}, "in_equilibrium_with": ["solid KZn₁₃ from the Materials Project", "solid KZnP from the Materials Project"]}, "opposite_growth": {"chemical_potentials_from_elements_at_0_K_eV": {"K": -1.31}, "in_equilibrium_with": ["solid Zn₃P₂ from the Materials Project", "solid ZnP₂ from the Materials Project"], "adds_to_formation_energy_eV": 0.27}, "unpaired_electrons": {"+1": 0, "0": 1}}, "structure": {"cell": {"a": 4.015, "c": 34.23}, "sites": [["K", "3a", 0, 0, 0], ["Zn", "6c", 0, 0, 0.1964], ["Zn", "6c", 0, 0, 0.4134], ["P", "3b", 0, 0, 0.5], ["P", "6c", 0, 0, 0.265]], "relaxed_in": "r²SCAN", "starting_structure": "a measured one from the Crystallography Open Database"}, "ground_state": {"method": "r²SCAN", "program": "our DFT code", "energy_above_hull_meV_per_atom": 0, "magnetic_order": "none"}, "notes_on_the_results": {"notes": ["Aligned by the mean electrostatic potential, HSE06's valence-band top lies 0.28 eV below r²SCAN's, and its conduction-band bottom 0.18 eV above r²SCAN's, whose gap is 0.73 eV with the supercell's settings. Unless it is said below, a deep level stays put while those edges move, so its depth changes by that edge's shift.", "At a charge of 0 the electron has a wide orbital made of the band's own states, so that electron's energy is counted from the conduction-band bottom, and moves with it from r²SCAN to HSE06.", "At a charge of +1, it has 7 Zn at 2.86 to 2.95 Å and 6 P at 2.93 to 2.99 Å, and 2 Zn atoms have moved 0.8 to 0.9 Å away from it. At a charge of 0, with one unpaired electron, it has 7 Zn at 2.83 to 2.93 Å and 6 P at 2.92 to 3.03 Å, and one Zn atom has moved 1.0 Å away from it.", "From its element at 0 K, whatever else that would form, it costs 1.04 eV less.", "These further numbers aren't settled. A state at a charge of −1 isn't counted, since a carrier is too loosely held for this method to be trusted on its energy. If it is counted, then by r²SCAN's own states, at +1, 0 and −1, (0/−1) lies 0.07 eV below the conduction-band bottom. A carrier in a wide orbital is counted from its band edge there, and moves with it from r²SCAN to HSE06. The energy of so spread an electron depends on the cell. At its one k-point, the perfect crystal's lowest empty level lies 0.06 eV above the conduction-band bottom.", "The level (+1/0) is probably shallow, since nearly all of its depth is the correction for the cell's size. Only its likeliest places were calculated, so a lower one may have been missed. Only the nearest neighbours are listed, so longer bonds may be left out.", "The remaining notes are on the crystal's structure and ground state.", "Learned potentials relaxed some other structures of this formula and put them higher, and DFT didn't calculate them, so one may still be lower.", "At its size, the gap in r²SCAN is typically 20 to 40% too narrow, by our tests, and can be under half the real one."], "on_the_method": {"known_error": "This sort of defect wasn't checked systematically, but donors' levels deeper than 0.1 eV were 0.4 eV from measured ones on average, and anion vacancies' 0.6 eV; formation energies were 0.5 eV off for Schottky and Frenkel pairs, nearly all in halides, and a like calculation of neutral oxygen vacancies was 0.8 eV off."}}, "run_times": {"this_property": ["Our DFT code, r²SCAN single point (8 atoms, 100 k-points): 7 s on 4 vCPUs (Intel Xeon).", "Our DFT code, HSE06 single point with band energies (8 atoms, 98 k-points, bands at 1 k-point): 18 s on 16 vCPUs (AMD EPYC).", "Our DFT code, r²SCAN single point with band energies (8 atoms, 98 k-points, bands at 4 k-points): 7 s on 4 vCPUs (Intel Xeon).", "Our DFT code, r²SCAN DFPT Γ-point phonons, permittivity and Born charges with their ground state (8 atoms, 169 k-points, 512-point k-mesh for the density and further k-points of its own for the field's response): 2.1 min on 16 vCPUs (Intel Xeon).", "pydefect, finite-size charge corrections, 7 runs: 2 to 3 s each on 4 vCPUs (AMD EPYC), summing to 16 s.", "Its runs, timed or not, include those on the perfect crystal, and any on an element, but not those behind its hull of competing phases."]}}